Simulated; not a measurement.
{"formula": "Sr4As2O", "space_group": "I4/mmm", "property": "point defect", "of": {"defect": "As vacancy"}, "method": {"name": "r²SCAN+rVV10 supercell at one k-point, searched from several starting structures in PBEsol, corrected for its size, and set against HSE06's band edges", "program": "VASP 6.6.1, with our DFT code for the band edges and the permittivity, and pydefect 0.10.1 for the correction", "known_error": "Seven anion vacancies' levels were 0.6 eV from measured ones on average; formation energies were 0.5 eV off for Schottky and Frenkel pairs, nearly all in halides, and a like calculation of neutral oxygen vacancies was 0.8 eV off."}, "notes": ["Charges from +3 to +1 were calculated, in a supercell of 56 atoms whose images lie 9.7 Å apart. There, at one mean-value k-point, away from Γ, VASP relaxed six defect structures with PBEsol, and then, with r²SCAN+rVV10, the best at each charge that the defect held. A relaxation stops, often at its first step in the second functional, once it is predicted to gain under 4 meV more in the first or 8 meV in the second, and that gain is counted. One that runs out of steps may have up to 50 meV left. The size correction (after Kumagai and Oba) uses a static permittivity of 25 to 44 by axis.", "The remaining notes are on the crystal's structure and ground state.", "The gap in r²SCAN+rVV10 is typically 20 to 30% too narrow, by our tests."], "caution": "Some of these results are doubtful; see the notes after them.", "values": {"host_band_gap_eV": 1.83, "stable_charges": [3, 2, 1, 0], "further_charges_may_be_stable": true, "transition_levels": [{"charges": "+3/+2", "above_valence_band_eV": 0.05, "below_conduction_band_eV": 1.78}, {"charges": "+2/+1", "above_valence_band_eV": 0.91, "below_conduction_band_eV": 0.92}, {"charges": "+1/0", "above_valence_band_eV": 1.82, "below_conduction_band_eV": 0.01, "kind": "shallow donor"}], "formation_energy_with_fermi_level_at_valence_band_top_eV": {"+3": -1.83, "+2": -1.78, "+1": -0.87, "0": 0.96}, "formation_energy_with_fermi_level_in_mid_gap_eV": 0.05, "growth_for_these_energies": {"favours_the_defect": "most", "chemical_potentials_from_elements_at_0_K_eV": {"As": -3.54}, "in_equilibrium_with": ["elemental Sr", "solid SrO from the Materials Project"]}, "opposite_growth": {"chemical_potentials_from_elements_at_0_K_eV": {"As": -0.69}, "in_equilibrium_with": ["solid SrO from the Materials Project", "solid SrAs from the Materials Project"], "adds_to_formation_energy_eV": 2.85}, "unpaired_electrons": {"+3": 0, "+2": 1, "+1": 0}, "capture_of_a_carrier": {"charge_before": 2, "captures": "electron", "zero_phonon_line_eV": 0.92, "relaxation_energy_eV": 0.44, "mean_phonon_energy_meV": 26, "huang_rhys_factor": 17.2, "classical_barrier_to_nonradiative_capture_eV": 0.13, "emission_peak_if_radiative_eV": 0.48, "emission_width_at_300_K_eV": 0.37}}, "structure": {"cell": {"a": 4.827, "c": 16.284}, "sites": [["Sr", "4c", 0, 0.5, 0], ["Sr", "4e", 0, 0, 0.1731], ["As", "4e", 0, 0, 0.364], ["O", "2a", 0, 0, 0]], "relaxed_in": "r²SCAN+rVV10", "starting_structure": "a calculated one from the Materials Project"}, "ground_state": {"method": "r²SCAN+rVV10", "program": "our DFT code", "energy_above_hull_meV_per_atom": 0, "magnetic_order": "none"}, "notes_on_the_results": {"notes": ["Aligned by the mean electrostatic potential, HSE06's valence-band top lies 0.24 eV below r²SCAN+rVV10's, and its conduction-band bottom 0.10 eV above r²SCAN+rVV10's, whose gap is 1.49 eV with the supercell's settings. Unless it is said below, a deep level stays put while those edges move, so its depth changes by that edge's shift.", "The level (+1/0) is shallow: no supercell had that charge, and a hydrogen-like model with a calculated band mass of 0.3 free-electron masses binds it by under 0.01 eV.", "At a charge of +3, its 9 nearest Sr (at first 3.11 to 3.47 Å away) move about 0.2 Å outwards. At a charge of +2, with one unpaired electron, its 9 nearest Sr (at first 3.11 to 3.47 Å away) move about 0.15 Å outwards. At a charge of +1, its 9 nearest Sr (at first 3.11 to 3.47 Å away) move about 0.1 Å outwards.", "At a charge of +2 the defect can capture an electron from the conduction-band bottom, which frees 0.92 eV. The atoms then move, by 2.6 amu^½ Å in mass-weighted distance, and give 0.44 eV to phonons, so the emission peaks at 0.48 eV. Of that relaxation, 0.21 eV is the correction for the cell's size, mostly for the ions' polarisation beyond it. The motion and its forces are only those within the cell. By the forces that set off that motion, the phonons' mean energy is 26 meV, and so the Huang–Rhys factor is 17. That makes the band 0.25 eV wide at half its height in the cold, and 0.37 eV at 300 K. The two states' parabolas cross 0.13 eV up, which is the classical barrier to capture without light. Any error in HSE06's gap passes into these energies. Stiff modes rule the phonons' mean energy, so the Huang–Rhys factor is a lower bound. In our tests in GaN, this method's emission peaks were 0.15 to 0.9 eV too low.", "No run was made at a charge of 0, so a deeper state there isn't ruled out. No run was made at a negative charge, since the search stops where PBEsol shows no level of the defect's own for more electrons, so such a state isn't ruled out. That near the valence-band top, and at so high a charge, (+3/+2) may not lie in the gap at all, given the error of the correction for the cell's size. No search was made for a distortion that traps its electron on the host's atoms, and one so light is taken to stay free.", "O₂ is taken as no richer than at 1000 K and 1 bar, and all else is at 0 K. With the Fermi level less than 0.89 eV above the valence-band top its energy is below zero, so it would form until it had pushed the Fermi level back.", "The level (+3/+2) lies inside r²SCAN's own valence band, and would leave the gap if it moved with that edge to HSE06's."]}, "run_times": {"this_property": ["Our DFT code, r²SCAN single point, 2 runs (7 atoms): 6 s (75 k-points) and 7 s (243 k-points) on 4 vCPUs (AMD EPYC).", "Our DFT code, r²SCAN single point with band energies, 2 runs (7 atoms, 75 k-points): 6 s (bands at 6 k-points) and 13 s (bands at 39 k-points) on 4 vCPUs (AMD EPYC).", "Our DFT code, HSE06 single point with band energies (7 atoms, 75 k-points, bands at 1 k-point): 24 s on 16 vCPUs (AMD EPYC).", "Our DFT code, r²SCAN single point with band energies (7 atoms, 147 k-points, bands at 4 k-points): 8 s on 4 vCPUs (AMD EPYC).", "Our DFT code, r²SCAN DFPT Γ-point phonons, permittivity and Born charges with their ground state (7 atoms, 72 k-points, further k-points of its own for the field's response): 18 s on 16 vCPUs (AMD EPYC).", "Our DFT code, r²SCAN DFPT Γ-point phonons with their ground state (7 atoms, 392 k-points): 32 s on 16 vCPUs (AMD EPYC).", "pydefect, finite-size charge corrections, 11 runs: 2 to 3 s each on 4 vCPUs (AMD EPYC), summing to 29 s.", "Its runs, timed or not, include those on the perfect crystal, and any on an element, but not those behind its hull of competing phases."]}}